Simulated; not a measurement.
{"series": "Ions by the loss of Cl from TiHₙCl, in the gas", "what_changes": "the number of H ligands, n", "about": "These values are gathered from the members' own records, and the series may have further members that aren't given here. A pair of members is compared in the methods that have both. The methods disagree on it if two put it in opposite orders, each by more than any stated margin, and it's otherwise too close to tell if one is within that margin. Signs are counted likewise. A percentage is null where the mean size is within the margin. Agreement between methods doesn't show that they're right.", "quantities": [{"quantity": "the threshold at 0 K of dissociative attachment, with the electron on what is lost, in eV", "methods_and_checks": ["A threshold is the least energy that an electron has to bring for the parts at rest, with no barrier or resonance calculated, and a negative one means that the step gives out energy. Single points in PySCF, in a triple-zeta basis with diffuse functions (quadruple zeta for CCSD(T)), on ωB97X-D3(BJ) structures, with a shared spin–orbit shift and, unless the value is vertical, zero-point energy. A member may never have been made. Each ion has the lowest form that any start reached. Other isomers weren't searched for, and may lie lower. Thresholds of attachment aren't checked against measurements."], "members": [{"member": "e⁻ + TiCl → Ti + Cl⁻", "note": "The methods disagree on the spin of Ti: the quintet is lower in r²SCAN-D4, by up to 0.37 eV. The relaxed Ti is taken as the triplet in every method.", "ωB97M-V": 0.75, "PBE0-D3(BJ)": 1.18, "r²SCAN-D4": 1.58, "B2GP-PLYP-D3(BJ)": 0.77, "CCSD(T)": 0.7}, {"member": "e⁻ + TiHCl → TiH + Cl⁻", "ωB97M-V": 1.32, "PBE0-D3(BJ)": 1.27, "r²SCAN-D4": 1.28, "B2GP-PLYP-D3(BJ)": 1.41, "CCSD(T)": 1.48}, {"member": "e⁻ + TiH2Cl → TiH2 + Cl⁻", "ωB97M-V": 1.07, "PBE0-D3(BJ)": 1.13, "r²SCAN-D4": 1.23, "B2GP-PLYP-D3(BJ)": 1.2, "CCSD(T)": 1.32}, {"member": "e⁻ + TiH3Cl → TiH3 + Cl⁻", "ωB97M-V": 0.75, "PBE0-D3(BJ)": 0.88, "r²SCAN-D4": 1.12, "B2GP-PLYP-D3(BJ)": 0.99, "CCSD(T)": 1.04}], "agreement": {"margin": 0.05, "all methods": {"on_each_member's_sign": {"agree": 4, "disagree": 0}, "on_each_pair's_order": {"agree": 2, "disagree": 3, "too_close_to_tell": 1}}, "PBE0-D3(BJ) against ωB97M-V": {"on_each_member's_sign": {"agree": 4, "disagree": 0}, "on_each_pair's_order": {"agree": 4, "disagree": 0, "too_close_to_tell": 2}, "mean_difference": 0.142, "mean_absolute_difference_as_percent_of_the_mean_size": 17.2, "mean_absolute_difference_in_changes_between_members_as_percent_of_their_mean_size": 74.4}, "r²SCAN-D4 against ωB97M-V": {"on_each_member's_sign": {"agree": 4, "disagree": 0}, "on_each_pair's_order": {"agree": 2, "disagree": 2, "too_close_to_tell": 2}, "mean_difference": 0.33, "mean_absolute_difference_as_percent_of_the_mean_size": 36.0, "mean_absolute_difference_in_changes_between_members_as_percent_of_their_mean_size": 138.9}, "B2GP-PLYP-D3(BJ) against ωB97M-V": {"on_each_member's_sign": {"agree": 4, "disagree": 0}, "on_each_pair's_order": {"agree": 5, "disagree": 0, "too_close_to_tell": 1}, "mean_difference": 0.12, "mean_absolute_difference_as_percent_of_the_mean_size": 12.3, "mean_absolute_difference_in_changes_between_members_as_percent_of_their_mean_size": 34.5}, "CCSD(T) against ωB97M-V": {"on_each_member's_sign": {"agree": 4, "disagree": 0}, "on_each_pair's_order": {"agree": 5, "disagree": 0, "too_close_to_tell": 1}, "mean_difference": 0.162, "mean_absolute_difference_as_percent_of_the_mean_size": 19.3, "mean_absolute_difference_in_changes_between_members_as_percent_of_their_mean_size": 54.7}}}, {"quantity": "the threshold at 0 K of dissociative ionisation, in eV", "methods_and_checks": ["A threshold is the least energy that an electron has to bring for the parts at rest, with no barrier or resonance calculated, and a negative one means that the step gives out energy. Single points in PySCF, in a triple-zeta basis with diffuse functions (quadruple zeta for CCSD(T)), on ωB97X-D3(BJ) structures, with a shared spin–orbit shift and, unless the value is vertical, zero-point energy. A member may never have been made. Each ion has the lowest form that any start reached. Other isomers weren't searched for, and may lie lower. The check that follows covers only the members that are marked as within it. On 16 measured thresholds of dissociative ionisation (of halomethanes, three hydrides and three carbonyls), ωB97M-V is off by a mean of 0.25 eV (2.1%), which passes the limit of 3% that was set beforehand, as do its trends."], "members": [{"member": "e⁻ + TiCl → Ti⁺ + Cl + 2 e⁻", "note": "ωB97M-V is 0.38 eV from CCSD(T) for this value, so the main value is unsure.", "ωB97M-V": 10.93, "PBE0-D3(BJ)": 11.12, "r²SCAN-D4": 11.27, "B2GP-PLYP-D3(BJ)": 11.09, "CCSD(T)": 11.31}, {"member": "e⁻ + TiHCl → TiH⁺ + Cl + 2 e⁻", "ωB97M-V": 11.4, "PBE0-D3(BJ)": 11.49, "r²SCAN-D4": 11.7, "B2GP-PLYP-D3(BJ)": 11.45, "CCSD(T)": 11.57}, {"member": "e⁻ + TiH2Cl → TiH2⁺ (rearranged) + Cl + 2 e⁻", "note": "TiH2⁺ has 1 new H–H contact at a bonding distance (0.77 Å). So this value isn't comparable with an intact ion's. ωB97M-V is 0.40 eV from CCSD(T) for this value, so the main value is unsure.", "ωB97M-V": 11.55, "PBE0-D3(BJ)": 11.5, "r²SCAN-D4": 11.7, "B2GP-PLYP-D3(BJ)": 11.53, "CCSD(T)": 11.95}, {"member": "e⁻ + TiH3Cl → TiH3⁺ (rearranged) + Cl + 2 e⁻", "note": "TiH3⁺ has 1 new H–H contact at a bonding distance (0.77 Å). So this value isn't comparable with an intact ion's. ωB97M-V is 0.40 eV from CCSD(T) for this value, so the main value is unsure. CCSD(T) is unsure, since its triples move it by 0.62 eV for this value.", "ωB97M-V": 11.4, "PBE0-D3(BJ)": 11.44, "r²SCAN-D4": 11.89, "B2GP-PLYP-D3(BJ)": 11.5, "CCSD(T)": 11.8}], "agreement": {"margin": 0.05, "all methods": {"on_each_member's_sign": {"agree": 4, "disagree": 0}, "on_each_pair's_order": {"agree": 3, "disagree": 1, "too_close_to_tell": 2}}, "PBE0-D3(BJ) against ωB97M-V": {"on_each_member's_sign": {"agree": 4, "disagree": 0}, "on_each_pair's_order": {"agree": 4, "disagree": 0, "too_close_to_tell": 2}, "mean_difference": 0.0675, "mean_absolute_difference_as_percent_of_the_mean_size": 0.8, "mean_absolute_difference_in_changes_between_members_as_percent_of_their_mean_size": 41.4}, "r²SCAN-D4 against ωB97M-V": {"on_each_member's_sign": {"agree": 4, "disagree": 0}, "on_each_pair's_order": {"agree": 3, "disagree": 1, "too_close_to_tell": 2}, "mean_difference": 0.32, "mean_absolute_difference_as_percent_of_the_mean_size": 2.8, "mean_absolute_difference_in_changes_between_members_as_percent_of_their_mean_size": 57.0}, "B2GP-PLYP-D3(BJ) against ωB97M-V": {"on_each_member's_sign": {"agree": 4, "disagree": 0}, "on_each_pair's_order": {"agree": 4, "disagree": 0, "too_close_to_tell": 2}, "mean_difference": 0.0725, "mean_absolute_difference_as_percent_of_the_mean_size": 0.7, "mean_absolute_difference_in_changes_between_members_as_percent_of_their_mean_size": 31.7}, "CCSD(T) against ωB97M-V": {"on_each_member's_sign": {"agree": 4, "disagree": 0}, "on_each_pair's_order": {"agree": 5, "disagree": 0, "too_close_to_tell": 1}, "mean_difference": 0.337, "mean_absolute_difference_as_percent_of_the_mean_size": 3.0, "mean_absolute_difference_in_changes_between_members_as_percent_of_their_mean_size": 38.2}}}, {"quantity": "the threshold at 0 K of dissociative attachment, with the electron on what remains, in eV", "methods_and_checks": ["A threshold is the least energy that an electron has to bring for the parts at rest, with no barrier or resonance calculated, and a negative one means that the step gives out energy. Single points in PySCF, in a triple-zeta basis with diffuse functions (quadruple zeta for CCSD(T)), on ωB97X-D3(BJ) structures, with a shared spin–orbit shift and, unless the value is vertical, zero-point energy. A member may never have been made. Each ion has the lowest form that any start reached. Other isomers weren't searched for, and may lie lower. Thresholds of attachment aren't checked against measurements."], "members": [{"member": "e⁻ + TiCl → Ti⁻ + Cl", "ωB97M-V": 4.27, "PBE0-D3(BJ)": 4.32, "r²SCAN-D4": 4.32, "B2GP-PLYP-D3(BJ)": 4.39, "CCSD(T)": 4.33}, {"member": "e⁻ + TiHCl → TiH⁻ + Cl", "ωB97M-V": 4.23, "PBE0-D3(BJ)": 4.23, "r²SCAN-D4": 4.3, "B2GP-PLYP-D3(BJ)": 4.29, "CCSD(T)": 4.18}, {"member": "e⁻ + TiH2Cl → TiH2⁻ + Cl", "note": "The doublet of TiH2⁻ lies too close to its quartet to be sure of its spin.", "ωB97M-V": 4.11, "PBE0-D3(BJ)": 3.99, "r²SCAN-D4": 4.12, "B2GP-PLYP-D3(BJ)": 4.2, "CCSD(T)": 4.25}, {"member": "e⁻ + TiH3Cl → TiH3⁻ + Cl", "ωB97M-V": 3.12, "PBE0-D3(BJ)": 3.21, "r²SCAN-D4": 3.55, "B2GP-PLYP-D3(BJ)": 3.41, "CCSD(T)": 3.45}], "agreement": {"margin": 0.05, "all methods": {"on_each_member's_sign": {"agree": 4, "disagree": 0}, "on_each_pair's_order": {"agree": 4, "disagree": 1, "too_close_to_tell": 1}}, "PBE0-D3(BJ) against ωB97M-V": {"on_each_member's_sign": {"agree": 4, "disagree": 0}, "on_each_pair's_order": {"agree": 5, "disagree": 0, "too_close_to_tell": 1}, "mean_difference": 0.005, "mean_absolute_difference_as_percent_of_the_mean_size": 1.7, "mean_absolute_difference_in_changes_between_members_as_percent_of_their_mean_size": 19.0}, "r²SCAN-D4 against ωB97M-V": {"on_each_member's_sign": {"agree": 4, "disagree": 0}, "on_each_pair's_order": {"agree": 5, "disagree": 0, "too_close_to_tell": 1}, "mean_difference": 0.14, "mean_absolute_difference_as_percent_of_the_mean_size": 3.6, "mean_absolute_difference_in_changes_between_members_as_percent_of_their_mean_size": 35.9}, "B2GP-PLYP-D3(BJ) against ωB97M-V": {"on_each_member's_sign": {"agree": 4, "disagree": 0}, "on_each_pair's_order": {"agree": 5, "disagree": 0, "too_close_to_tell": 1}, "mean_difference": 0.14, "mean_absolute_difference_as_percent_of_the_mean_size": 3.6, "mean_absolute_difference_in_changes_between_members_as_percent_of_their_mean_size": 20.2}, "CCSD(T) against ωB97M-V": {"on_each_member's_sign": {"agree": 4, "disagree": 0}, "on_each_pair's_order": {"agree": 4, "disagree": 1, "too_close_to_tell": 1}, "mean_difference": 0.12, "mean_absolute_difference_as_percent_of_the_mean_size": 3.7, "mean_absolute_difference_in_changes_between_members_as_percent_of_their_mean_size": 34.2}}}]}